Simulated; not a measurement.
{"formula": "TiCl3", "space_group": "P3_1", "property": "band gap and magnetic moments under pressure", "method": {"name": "r²SCAN+U+rVV10 (U = 1.4 eV on Ti), from cells of slightly less and more volume with the shape and atoms relaxed, at 0 K", "program": "dft", "known_error": "In our tests of r²SCAN on nine mostly stiff crystals without moments, the gap's dE/d ln V was on average 1.0 eV from the measured one and its dE/dP 7 meV per GPa, though a soft crystal's error per GPa can be many times that, and those tests say nothing of a magnet's slopes."}, "notes": ["Its molecules, chains or layers are only weakly bound to one another, so the modulus, and any slope per GPa, is rough.", "The remaining notes are on the crystal's structure and ground state.", "In our tests on five chlorides and bromides, the gap in r²SCAN with a U was up to 1.5 eV too narrow.", "r²SCAN+U+rVV10 can choose the wrong magnetic order, or give one to a crystal that really has none.", "A U can give moments to a compound with one d electron that really has none, as it does the metal SrVO₃, and VO₂, whose ions really pair.", "With a U, an order of the d orbitals can distort a crystal far more than it really does."], "caution": "The crystal's structure or ground state is in some doubt; see the notes after the results.", "values": {"gap_slope_with_pressure_meV_per_GPa": -75.4, "gap_slope_with_log_volume_eV": 1.28, "least_direct_gap_slope_with_log_volume_eV": 1.35, "log_moment_slope_with_log_volume": 0.08, "hydrostatic_bulk_modulus_GPa": 16.9}, "structure": {"cell": {"a": 6.186, "c": 17.549}, "sites": [["Ti", "3a", 0.0941, 0.2122, 0], ["Ti", "3a", 0.1116, 0.5573, 0.3335], ["Cl", "3a", 0.0901, 0.2111, 0.2553], ["Cl", "3a", 0.1, 0.8698, 0.4137], ["Cl", "3a", 0.1206, 0.5402, 0.0782], ["Cl", "3a", 0.1399, 0.5805, 0.5888], ["Cl", "3a", 0.4173, 0.188, 0.079], ["Cl", "3a", 0.4283, 0.2302, 0.5856]], "relaxed_in": "r²SCAN+U+rVV10 (U = 1.4 eV on Ti)", "starting_structure": "a measured one from the Crystallography Open Database"}, "ground_state": {"method": "r²SCAN+U+rVV10", "program": "dft", "energy_above_hull_meV_per_atom": 0, "band_gap_eV": 1.84, "magnetic_order": "ferrimagnetic"}, "notes_on_the_results": {"notes": ["With 2% less and more volume (steps of 0.02 in ln V), and the shape and atoms relaxed, in the same magnetic order, the pressure changes by +0.37 and −0.31 GPa, which is a bulk modulus of 16.9 GPa. Each 1% of volume changes a by 0.22% and c by 0.56%.", "The r²SCAN+U+rVV10 gap changes by −27 meV when squeezed and by +24 meV when stretched, so dE/d ln V is 1.28 eV and dE/dP is −75.4 meV per GPa.", "The least direct gap changes by −28 meV when squeezed and by +26 meV when stretched, so its dE/d ln V is 1.35 eV and its dE/dP is −79.6 meV per GPa.", "The integral of the spin density's size, which is 0.27 μB per atom, changes by −0.17% when squeezed and by +0.15% when stretched, so d ln m/d ln V is 0.08.", "The remaining notes are on the crystal's structure and ground state.", "The crystal's relaxation began in space group P3_112 with 24 atoms in the primitive cell, and didn't keep that symmetry.", "Its opposed Ti moments are equal, as in an antiferromagnet, and it counts as ferrimagnetic only because no symmetry relates their sites.", "In rougher runs, whose k-points may differ, another magnetic order lies only 0.8 meV per Ti above the one that is given, and has a gap in r²SCAN+U+rVV10 that is about 0.3 eV narrower."]}, "run_times": {"this_property": ["r²SCAN+U+rVV10 relaxation in a fixed cell, 11 runs (24 atoms, 72 k-points, spin-polarised): from 4.1 min (3 steps) to 9.2 min (6 steps) on 16 vCPUs (AMD EPYC), summing to 67 min.", "r²SCAN+U+rVV10 single point with band energies, 3 runs (24 atoms, 72 k-points, spin-polarised): from 97 s to 1.9 min (both of those: bands at 56 k-points) on 16 vCPUs (AMD EPYC), summing to 5.5 min.", "Together these used 19 vCPU-hours."]}}